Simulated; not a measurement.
{"formula": "BaOsGa3", "space_group": "Pm-3m", "property": "Mössbauer parameters", "of": {"nucleus": "189Os"}, "method": {"name": "r²SCAN", "program": "dft", "known_error": "In our tests its isomer shifts missed 5 measured ones by 0.18 mm/s on average, of a range of 5.3."}, "notes": ["The parameters are for atoms at rest. They are calculated with harder PAW data than usual. Velocities are for the γ ray of 36.2 keV.", "The isomer shift is against a source of ¹⁸⁹Ir, from the density at the nucleus by a straight line that is fitted to the measured shifts of 5 sites. So few sites, none of them in an alloy, make the known error itself unsure, and three of them are complex ions, which we calculated in salts of our own choice.", "The values leave out spin–orbit coupling."], "values": {"sites": {"Os": {"isomer_shift_mm_per_s": -0.08, "quadrupole_coupling_mm_per_s": 0}}}, "structure": {"cell": {"a": 4.849}, "sites": [["Ba", "1a", 0, 0, 0], ["Os", "1b", 0.5, 0.5, 0.5], ["Ga", "3c", 0, 0.5, 0.5]], "relaxed_in": "r²SCAN", "starting_structure": "a calculated one from the Alexandria database"}, "ground_state": {"method": "r²SCAN", "program": "dft", "energy_above_hull_meV_per_atom": 0, "magnetic_order": "none"}, "notes_on_the_results": {"notes": ["By Löwdin's projections, Os's d orbitals hold 7.19 electrons. These counts move charge from anions to cations, so they compare only between sites with like neighbours, and to about 0.03 electron."]}, "run_times": {"this_property": ["r²SCAN single point with electric field gradients, 2 runs (5 atoms, 800 eV cutoff): 23 s (13×13×13 k-mesh) and 37 s (3,456 k-points) on 4 vCPUs (Intel Xeon).", "r²SCAN single point (5 atoms, 686 k-points): 9 s on 4 vCPUs (Intel Xeon).", "Together these used 4.6 vCPU-minutes."]}}